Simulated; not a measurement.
{"reaction": "Ga(SMe)3 → Ga(SMe)2 + SMe", "what": "Loss of SMe from tris(methanethiolato)gallium as a radical, in the gas", "ligands": {"SMe": "methanethiolato"}, "about": "Each species is calculated as one uncharged molecule in vacuum, in its lowest form found, whatever its form in a real solid, liquid or vapour. Molecules are chosen to fill series, and some have never been made.", "series": ["Loss of SMe from M(SMe)3 as a radical, in the gas", "Loss of X from GaX3 as a radical, in the gas", "Loss of SMe from Ga(SMe)Z2 as a radical, in the gas"], "method": {"program": "The DFT code, in Gaussian basis sets, with all electrons and scalar relativity (X2C).", "structures": "Shapes, conformers and spins were searched with the learned potential OrbMol-v2. The lowest few of each spin were then relaxed in PBE0-D3(BJ), which also gave the harmonic vibrations. That used x2c-TZVPPall on C and H, and the energies' basis on other atoms.", "energies": "Single points on those structures, each with a search for lower electronic states, in x2c-TZVPPall (quadruple zeta from K on) with added diffuse functions, and with no counterpoise correction. Open shells are unrestricted, and so is a singlet where that lowers it. Each species has the spin that is lowest in ωB97M-V, which is the main method. ωB97M(2) is a double hybrid.", "CCSD(T)": "On restricted Hartree–Fock orbitals, in x2c-TZVPPall, plus MP2's change on going to x2c-QZVPPall with added diffuse functions. Hf to Hg instead have cc-pwCVTZ-PP and cc-pwCVQZ-PP, with core potentials. The valence is correlated, with any shells just under it, and the rest is frozen. It isn't extrapolated to a complete basis.", "thermal_terms": "An ideal gas at 1 bar, of rigid rotors with PBE0-D3(BJ)'s unscaled harmonic vibrations. The entropy of modes under about 100 cm⁻¹ is damped by Grimme's formula. Only one conformer counts, so entropies and free energies of floppy molecules are rough. All the methods share these terms, and the spin–orbit shift.", "charges_and_bond_orders": "Intrinsic charges and spin populations come from the DFT code's own form of intrinsic atomic orbitals, and bond orders are Wiberg–Mayer indices in similar orbitals.", "spin_orbit_coupling": "Only degenerate radicals' first-order lowering is counted, from their PBE0 orbitals, or for a free atom from the DFT code's built-in PBE atom."}, "check_against_measurements": "This reaction counts as unchecked, as the check had too few cases like it. On 36 measured main-group bond enthalpies (nearly all to H, halogens or alkyls, and none of them to Ga or In), ωB97M-V is off by a mean of 10 kJ/mol (3.1%), and passes the marks that were set beforehand.", "check_of_the_search": "Of 139 random reactions that were searched again, with 2.5 times the effort and other random starts, 0 of 263 species and 2 of 32 saddles came out over 4 kJ/mol lower. The largest fall in a barrier was 41 kJ/mol (13%). The reaction enthalpies moved by a mean of 0.1 kJ/mol (0.04%). That leaves out 1 whose repeat hadn't ended.", "products_less_reactants": {"enthalpy_at_298_K_kJ_per_mol": {"ωB97M-V": 324.1, "PBE0-D3(BJ)": 317.8, "r²SCAN-D4": 313.0, "ωB97M(2)": 331.2, "CCSD(T)": 330.2}, "agreement": "The 5 values agree on its sign. They span 18 kJ/mol, or 6% of ωB97M-V's.", "its_parts_kJ_per_mol": {"ωB97M-V electronic energy": 336.7, "spin–orbit shift": -2.2, "PBE0-D3(BJ) zero-point energy": -11.6, "heating to 298 K": 1.2}, "PBE0-D3(BJ)_entropy_at_298_K_J_per_mol_K": 183, "ωB97M-V_Gibbs_energy_at_1_bar_kJ_per_mol": {"298 K": 270, "500 K": 231, "700 K": 192}, "D3(BJ)_dispersion's_part_of_PBE0's_value_kJ_per_mol": 11.9}, "the_broken_bond_in_PBE0-D3(BJ)": {"ligand": "SMe", "distances_Å": {"Ga–S": 2.182}, "bond_order": 1.07, "relaxed_force_constant_N_per_m": 218, "ligand's_intrinsic_charge_e": -0.16, "ligand's_Bader_charge_e": -0.42, "electronic_energy_to_part_the_unrelaxed_fragments_kJ_per_mol": 333, "their_relaxation_afterwards_kJ_per_mol": {"the rest": -2, "the ligand": -2}}, "ceilings_on_the_rate": {"method": "A rough ceiling, as no path was searched: the equilibrium constant, times the rate at which the two products would rejoin if every collision of hard spheres 5 Å across did so, and at most kT/h. A barrier to rejoining, a change of spin or the need to line up makes the real rate lower, perhaps by powers of ten. It's the forward rate alone, in the high-pressure limit, so a small molecule at a reactor's pressure can be far slower, and a surface far faster. The rates aren't checked against measurements, and an error of 10 kJ/mol changes one 8-fold at 300 °C. The methods share their entropies, whose error can be tenfold too, and isn't in the spread.", "200 °C": {"log10_of_the_rate_per_s": {"ωB97M-V": -16.2, "PBE0-D3(BJ)": -15.5, "r²SCAN-D4": -15.0, "ωB97M(2)": -17.0, "CCSD(T)": -16.9}, "spread_across_methods_in_powers_of_ten": 2.0, "in_ωB97M-V": {"set_by": "the products' parting", "ΔH_kJ_per_mol": 323, "log10_of_the_prefactor_of_exp(−ΔH/RT)_per_s": 19.4}}, "300 °C": {"log10_of_the_rate_per_s": {"ωB97M-V": -10.0, "PBE0-D3(BJ)": -9.4, "r²SCAN-D4": -9.0, "ωB97M(2)": -10.6, "CCSD(T)": -10.5}, "spread_across_methods_in_powers_of_ten": 1.7, "in_ωB97M-V": {"set_by": "the products' parting", "ΔH_kJ_per_mol": 322, "log10_of_the_prefactor_of_exp(−ΔH/RT)_per_s": 19.3}}, "400 °C": {"log10_of_the_rate_per_s": {"ωB97M-V": -5.6, "PBE0-D3(BJ)": -5.1, "r²SCAN-D4": -4.7, "ωB97M(2)": -6.1, "CCSD(T)": -6.1}, "spread_across_methods_in_powers_of_ten": 1.4, "in_ωB97M-V": {"set_by": "the products' parting", "ΔH_kJ_per_mol": 321, "log10_of_the_prefactor_of_exp(−ΔH/RT)_per_s": 19.3}}}, "species": [{"species": "Ga(SMe)3", "name": "tris(methanethiolato)gallium", "formula": "C3H9GaS3", "spin": "singlet", "starts_relaxed": {"by the learned potential": 32, "by DFT, until clearly higher": 1}, "in_PBE0-D3(BJ)": {"bonds_to_the_centre": [{"ligand": "SMe", "count": 3, "distances_Å": {"Ga–S": 2.182}, "bond_order": 1.07, "relaxed_force_constant_N_per_m": 218, "ligand's_intrinsic_charge_e": -0.16}], "angles_degrees": {"S–Ga–S": [120]}, "centre's_charge_e": {"intrinsic": 0.48, "Bader": 1.24}, "dipole_moment_D": 0.0, "highest_filled_level_eV": -6.91, "orbital_gap_eV": 6.18, "zero_point_energy_kJ_per_mol": 309.1, "entropy_at_298_K_J_per_mol_K": 464, "strongest_harmonic_infrared_bands_[cm⁻¹,km/mol]": [[438, 141], [982, 19], [1351, 24], [1473, 73], [3070, 49]], "atoms_Å": "Ga 0.000 0.000 0.000; C -0.687 1.317 2.699; S 0.663 0.276 2.060; H -1.637 0.788 2.671; H -0.439 1.546 3.734; H -0.765 2.247 2.140; C 2.569 -1.673 -0.285; S 1.197 -1.193 -1.381; H 3.247 -2.280 -0.884; H 2.211 -2.266 0.555; H 3.104 -0.800 0.081; C -1.877 0.372 -2.412; S -1.856 0.925 -0.678; H -1.009 0.743 -2.953; H -2.778 0.787 -2.860; H -1.917 -0.714 -2.477"}}, {"species": "Ga(SMe)2", "name": "bis(methanethiolato)gallium", "formula": "C2H6GaS2", "spin": "doublet", "⟨S²⟩_in_ωB97M-V": 0.754, "starts_relaxed": {"by the learned potential": 32, "by DFT, until clearly higher": 2}, "in_PBE0-D3(BJ)": {"bonds_to_the_centre": [{"ligand": "SMe", "count": 2, "distances_Å": {"Ga–S": 2.224}, "bond_order": 1.12, "relaxed_force_constant_N_per_m": 171, "ligand's_intrinsic_charge_e": -0.16}], "angles_degrees": {"S–Ga–S": [116]}, "centre's_charge_e": {"intrinsic": 0.31, "Bader": 0.81}, "centre's_intrinsic_spin_population": 0.72, "dipole_moment_D": 1.61, "highest_filled_level_eV": -5.95, "orbital_gap_eV": 2.82, "zero_point_energy_kJ_per_mol": 204.1, "entropy_at_298_K_J_per_mol_K": 402, "strongest_harmonic_infrared_bands_[cm⁻¹,km/mol]": [[398, 66], [966, 22], [1345, 19], [1470, 42], [3069, 38]], "atoms_Å": "Ga 0.000 0.000 0.000; C 0.711 -0.290 -3.069; S 0.242 1.057 -1.942; H 1.643 -0.757 -2.758; H -0.075 -1.038 -3.138; H 0.854 0.163 -4.049; C -0.670 2.902 0.932; S -0.572 1.267 1.727; H 0.291 3.195 0.514; H -1.432 2.916 0.154; H -0.947 3.610 1.713"}}, {"species": "SMe", "name": "methanethiyl radical", "formula": "CH3S", "smiles": "C[S]", "spin": "doublet", "⟨S²⟩_in_ωB97M-V": 0.753}], "run_times": ["search over shapes, conformers and spins, with the learned potential OrbMol-v2, 3 runs (5 to 16 atoms): 11 to 110 s each on 4 vCPUs (AMD EPYC, Intel Xeon).", "PBE0-D3(BJ) relaxations and vibrations, in the DFT code (16 atoms): 129 s on 8 vCPUs (AMD EPYC).", "single points in four functionals, with PBE0's charges and bond orders, in the DFT code (16 atoms): 85 s on 8 vCPUs (AMD EPYC).", "PBE0-D3(BJ) relaxations and vibrations, in the DFT code, 2 runs (5 to 11 atoms): 32 to 252 s each on 4 vCPUs (AMD EPYC).", "single points in four functionals, with PBE0's charges and bond orders, in the DFT code, 2 runs (5 to 11 atoms): 24 to 94 s each on 4 vCPUs (AMD EPYC).", "CCSD(T) in a triple-zeta basis, and MP2 in a quadruple-zeta one, in the DFT code, 2 runs (11 to 16 atoms): 164 to 282 s each on 16 vCPUs (AMD EPYC).", "CCSD(T) in a triple-zeta basis, and MP2 in a quadruple-zeta one, in the DFT code (5 atoms): 15 s on 4 vCPUs (AMD EPYC).", "PBE0-D3(BJ) single points of the two unrelaxed fragments, in the DFT code (11 atoms): 10 s on 4 vCPUs (AMD EPYC)."]}